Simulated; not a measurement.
{"material": "amorphous Ge₄₁Te₅₉", "family": "selector and phase-change alloys", "design": {"base": "Ge", "second": "Te", "second_percent": 59, "third": null, "third_percent": 0, "fourth": null, "fourth_percent": 0}, "nominal_atomic_percent": {"Ge": 41.0, "Te": 59.0}, "method": "One cell of this glass, which learned potentials quenched from the melt and DFT then relaxed. One cell's values scatter about the glass's. The melts were cooled under a load, which was chosen to bring six trial glasses near their measured densities. So fast a quench leaves more disorder than a real glass has, and the composition may really crystallise or unmix. VASP then calculated the cells in r²SCAN+rVV10 at one k-point, without spin. A cell counts as relaxed if no force is over 0.15 eV/Å. A learned potential proposes how the ions follow a strain or a field, and directions in which it slides are pinned. That can leave one cell's modulus a fifth too high. The moduli are Voigt's averages, an upper bound. Neighbours are counted within 0.4 Å of the sum of their covalent radii but not across four-membered rings, and their means are over the atoms. The mean bond length averages each kind of bond's median. The formation energy is from the elements' crystals and molecules, whose runs had their own cutoff and k-meshes, with no correction. The electrons' responses are plain r²SCAN's. The spectrum is of independent electrons on a finer mesh, with the empty bands raised by HSE06's shift. Tauc's line is fitted where α is 100,000 to 400,000 per cm. The index is at 1550 nm, from that spectrum alone. The index leaves out the defects' absorption, below the Tauc gap or under 0.25 eV in r²SCAN. A nearly gapless cell's index can be a fifth from the others'.", "check_against_measurements": {"summary": "Against measurements on chalcogenide films and glasses, this method's mean error, and its root-mean-square error in a change, were: density 3% low and 4% (32 cases, and 1 with no value); Young's modulus 14% low and 20% (32 cases); index 7% high and 11% (18 cases); dielectric constant κ 4% high and 24% (8 cases, and 2 with no value); Tauc gap 22% low and 29% (27 cases). Over amorphous materials of all sorts, they were 1% high and 2% for 50 bond lengths, and 1% high and 13% for 53 coordination numbers. Between like materials the Tauc gap did no better than predicting no change. There were too few cases to judge dielectric constant κ. No formation energy or thermal conductivity was compared.", "properties": {"density": {"bar": "met", "least_change_taken_as_resolved": "10%"}, "Young's modulus": {"bar": "missed, with an error in a change of 20%, against a bar of 13% and 44% for predicting no change", "least_change_taken_as_resolved": "22%"}, "refractive index": {"bar": "missed, with an error in a change of 11%, against a bar of 3.5% and 22% for predicting no change", "least_change_taken_as_resolved": "13%"}, "mean bond length": {"bar": "missed, with an error in a change of 2.7% among films, against a bar of 2% and 22% for predicting no change", "least_change_taken_as_resolved": "4%"}, "mean coordination number": {"bar": "missed, with an error in a change of 13% (15% among films), against a bar of 10% and 69% for predicting no change", "least_change_taken_as_resolved": "17%"}}, "failed": {"Tauc gap, between like materials": "an error in a change of 29%, against a bar of 9% and 24% for predicting no change"}}, "atoms_in_the_cell": {"Ge": 41, "Te": 59}, "density_g_per_cm3": 5.333, "youngs_modulus_gpa": 24.022, "mean_coordination": 2.78, "mean_bond_length_angstrom": 2.655, "formation_energy_ev_per_atom": 0.051, "refractive_index": 4.411, "tauc_gap_ev": 0.381, "bulk_modulus_gpa": 20.683, "shear_modulus_gpa": 9.194, "hse06_gap_between_levels_at_gamma_ev": 0.561, "failures": ["It gave no response to a field. Its ε∞ was very uneven or far too large, as a level in the gap can make it, and is left out."], "structure_from_the_learned_potential": {"cubic_cell_side_angstrom": 14.841, "positions_angstrom": {"Ge": [[4.074, 7.124, 6.794], [4.224, 2.434, 9.731], [8.923, 4.178, 12.376], [7.594, 9.003, 6.906], [12.362, 2.81, 5.9], [12.381, 8.14, 10.939], [14.12, 1.077, 6.257], [12.238, 6.215, 12.587], [4.329, 0.313, 1.686], [2.064, 11.642, 2.363], [4.436, 9.245, 0.702], [13.501, 13.421, 11.58], [4.036, 2.601, 0.836], [8.195, 8.726, 13.869], [8.072, 0.564, 9.665], [0.849, 6.486, 9.568], [6.822, 5.859, 0.569], [0.014, 0.873, 8.64], [6.191, 0.878, 12.55], [5.837, 12.611, 8.033], [2.64, 14.44, 4.94], [7.899, 1.452, 0.846], [0.806, 10.784, 10.596], [2.348, 5.706, 1.414], [14.112, 6.0, 3.698], [9.551, 0.269, 6.342], [3.8, 9.185, 8.078], [7.261, 5.601, 5.272], [2.293, 3.67, 6.778], [10.394, 7.757, 1.639], [11.638, 7.018, 6.879], [5.266, 5.445, 8.122], [10.55, 14.785, 9.817], [14.71, 8.226, 0.725], [1.165, 8.095, 13.344], [11.903, 9.398, 2.98], [9.743, 4.404, 3.24], [10.823, 13.999, 13.807], [1.414, 13.691, 8.974], [10.968, 13.221, 2.852], [4.947, 10.479, 4.839]], "Te": [[2.804, 10.835, 6.303], [6.221, 14.145, 0.193], [5.082, 0.462, 4.161], [7.164, 11.524, 5.676], [10.788, 11.223, 4.475], [3.495, 14.579, 7.682], [9.93, 8.925, 10.39], [9.658, 6.659, 4.589], [4.21, 5.165, 10.454], [0.37, 4.104, 0.999], [14.79, 11.61, 8.269], [4.015, 4.3, 2.812], [1.469, 7.718, 2.808], [1.427, 3.025, 9.209], [7.6, 10.906, 12.68], [12.06, 3.2, 3.319], [10.743, 12.688, 11.51], [3.483, 6.684, 14.155], [2.466, 8.688, 10.362], [6.171, 3.138, 14.322], [7.199, 2.897, 10.441], [10.905, 4.723, 10.746], [7.085, 0.334, 7.22], [7.214, 6.55, 12.758], [6.669, 13.503, 10.703], [9.81, 12.354, 0.702], [9.409, 1.299, 13.4], [13.483, 4.767, 7.065], [4.793, 11.56, 2.499], [4.866, 3.336, 6.616], [7.28, 8.619, 1.454], [7.679, 3.151, 4.129], [6.102, 9.711, 9.147], [2.103, 12.941, 11.405], [13.733, 10.095, 12.237], [13.722, 10.513, 1.44], [3.542, 1.035, 11.977], [13.947, 13.516, 5.295], [0.082, 5.746, 12.098], [13.271, 8.297, 5.011], [13.329, 14.498, 14.11], [7.798, 5.833, 7.899], [2.011, 10.745, 14.626], [12.8, 6.392, 1.282], [10.868, 13.318, 7.672], [9.279, 0.159, 3.763], [2.064, 2.783, 13.978], [10.222, 2.597, 7.3], [5.372, 7.818, 4.628], [13.653, 8.158, 8.67], [4.835, 10.688, 13.318], [10.187, 9.625, 7.744], [1.266, 2.12, 4.87], [10.764, 8.806, 13.987], [13.004, 1.16, 10.446], [9.451, 4.967, 0.688], [1.732, 6.177, 6.236], [13.461, 14.11, 2.617], [1.893, 14.263, 1.61]]}}, "structure_relaxed_by_dft": {"cubic_cell_side_angstrom": 14.845, "positions_angstrom": {"Ge": [[4.054, 7.098, 6.924], [4.146, 2.225, 9.688], [9.042, 4.224, 12.21], [7.51, 9.002, 7.005], [12.345, 2.821, 5.853], [12.207, 8.233, 10.983], [14.064, 1.063, 6.216], [12.04, 6.165, 12.442], [4.466, 0.371, 1.743], [2.099, 11.655, 2.428], [4.377, 9.287, 0.695], [13.404, 13.202, 11.492], [4.098, 2.613, 0.803], [8.178, 8.71, 13.89], [8.2, 0.667, 9.61], [0.825, 6.459, 9.655], [6.845, 5.874, 0.613], [14.744, 0.826, 8.608], [6.448, 0.874, 12.615], [5.92, 12.697, 8.022], [2.562, 14.431, 4.802], [7.906, 1.702, 1.005], [0.718, 10.727, 10.607], [2.247, 5.673, 1.26], [14.175, 5.995, 3.689], [9.612, 0.303, 6.227], [3.768, 9.203, 8.173], [7.392, 5.709, 5.42], [2.257, 3.646, 6.79], [10.403, 7.771, 1.685], [11.765, 6.881, 6.966], [5.189, 5.349, 8.212], [10.64, 14.808, 9.751], [14.664, 8.287, 0.685], [1.055, 8.001, 13.239], [11.93, 9.379, 3.034], [9.724, 4.54, 3.192], [10.922, 14.035, 13.871], [1.308, 13.634, 8.915], [11.034, 13.21, 2.806], [5.007, 10.387, 4.813]], "Te": [[2.815, 10.711, 6.204], [6.429, 14.208, 0.333], [5.045, 0.514, 4.251], [7.236, 11.398, 5.635], [10.931, 11.306, 4.527], [3.412, 14.5, 7.688], [9.827, 9.165, 10.345], [9.644, 6.802, 4.592], [4.131, 4.992, 10.527], [0.339, 3.977, 0.91], [14.813, 11.451, 8.206], [3.965, 4.384, 2.707], [1.454, 7.678, 2.723], [1.408, 2.915, 9.274], [7.554, 10.897, 12.744], [11.963, 3.19, 3.275], [10.573, 12.798, 11.523], [3.339, 6.691, 13.988], [2.428, 8.671, 10.535], [6.215, 3.202, 14.214], [7.212, 2.92, 10.492], [10.779, 4.916, 10.355], [7.168, 0.394, 7.193], [7.158, 6.562, 12.777], [6.964, 13.443, 10.579], [9.859, 12.304, 0.677], [9.971, 1.599, 14.028], [13.612, 4.649, 7.086], [4.832, 11.515, 2.481], [4.843, 3.319, 6.593], [7.313, 8.611, 1.497], [7.492, 3.449, 3.978], [6.095, 9.768, 9.264], [1.882, 12.958, 11.415], [13.59, 10.229, 12.261], [13.744, 10.573, 1.52], [3.8, 0.877, 12.018], [13.98, 13.507, 5.227], [14.724, 5.658, 12.111], [13.327, 8.25, 5.052], [13.511, 14.139, 14.021], [7.75, 5.872, 8.037], [1.963, 10.756, 14.693], [12.813, 6.428, 1.313], [10.975, 13.378, 7.605], [9.242, 0.057, 3.672], [2.079, 2.626, 13.983], [10.155, 2.671, 7.187], [5.429, 7.614, 4.719], [13.611, 8.104, 8.771], [4.769, 10.965, 13.486], [10.12, 9.514, 7.613], [1.235, 2.141, 4.849], [10.746, 8.838, 14.05], [12.857, 1.287, 10.399], [9.482, 4.973, 0.636], [1.72, 6.17, 6.261], [13.51, 14.214, 2.594], [2.029, 14.29, 1.706]]}}, "run_times": ["melt and quench on a learned NEP in LAMMPS, and an anneal on PET-MAD-S 1.6, 6 runs (100 atoms): 1,029 to 1,489 s each on 4 vCPUs (AMD EPYC).", "r²SCAN+rVV10 relaxation in VASP, 5 runs (100 atoms): 427 to 947 s each on 16 vCPUs (AMD EPYC).", "r²SCAN response to a field in VASP, 2 runs (100 atoms): 2,420 to 4,039 s each on 16 vCPUs (AMD EPYC, Intel Xeon).", "r²SCAN+rVV10 force constants in VASP, 2 runs (100 atoms): 514 to 825 s each on 16 vCPUs (AMD EPYC).", "r²SCAN+rVV10 elastic constants in VASP, 5 runs (100 atoms): 837 to 1,385 s each on 16 vCPUs (AMD EPYC, Intel Xeon).", "HSE06 levels in VASP, 3 runs (100 atoms): 156 to 191 s each on 16 vCPUs (AMD EPYC, Intel Xeon).", "r²SCAN optical spectrum in VASP, 3 runs (100 atoms): 464 to 550 s each on 16 vCPUs (AMD EPYC, Intel Xeon).", "r²SCAN response to a field in VASP, with no result: 56 s on 16 vCPUs (Intel Xeon)."]}